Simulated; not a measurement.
{"property": "binding energies and charge levels of a defect pair", "host": "4H-SiC", "formula": "SiC", "space_group": "P6_3mc", "defect": "P on a site of Si next to an interstitial O", "symbol": "P_Si–O_i", "method": "The defects' values and the gaps are calculated by DFT, and not measured. The main ones are the hybrid HSE06's, with r²SCAN's beside them where those were obtained. The program is the DFT code, a plane-wave PAW code, at 420 eV, with one mean-value k-point in each supercell. In every functional the cell is held at r²SCAN's lattice, and the host's sites and the distances between them are r²SCAN's. At each charge r²SCAN relaxed many starts in the small cell (sites, bonds made or broken, spins and random moves), and the best of those in the main cell. HSE06 then relaxed the best few at the charges that might be stable, with further starts where a carrier might settle on one atom. In the main cell the lowest states' energies add r²SCAN's change from that k-point to a 2×2×2 mesh. Charged cells have Kumagai and Oba's correction (Phys. Rev. B 89, 195205), by our own code, with the static permittivity. Band edges are the perfect crystal's in the same functional, a hybrid's from a coarse mesh plus r²SCAN's change to a fine one, and they aren't shifted to the measured gap. As a check of the size, r²SCAN's lowest structures were relaxed again in the large cell. There is no spin–orbit coupling, dispersion term or vibrational energy. Each run's spin is collinear and fixed. Open shells with no net spin were tried only on dangling bonds in a covalent crystal, or where some moments had turned over by themselves. Holes on separate anions were mostly tried only with parallel spins, so their net spin is undecided.", "known_error": "Against 60 measured levels of pairs, most of them in Si and none a deep one in an oxide, this method's HSE06 missed by 0.09 eV on average and by at most 0.42, so close levels or spins may be in the wrong order, and 14 of the 60 came out metastable or at or beyond a band's edge. Against 18 measured binding energies HSE06 missed by 0.21 eV on average and by at most 0.74, nearly always binding too strongly. Other functionals' values weren't checked against measurements. Levels in wide-gap oxides and nitrides are probably less sure, since they move with the share of exact exchange. The large cell moved about 95% of r²SCAN's levels and bindings by 0.09 eV or less, though it tends to move a layered host's further. Searching 61 defects again, with three times the random moves, found a lower state in HSE06 for 5 of them, by 0.2 to 0.5 eV, and at 7 of 183 stable charges.", "definitions": "The two parts are nearest neighbours of their kinds of site, and an interstitial lies beside its partner or on an atom beside it. A binding energy is the separate parts' energy less the pair's, so it's positive where they attract. At a fixed charge the parts share it in the cheapest way that their counted states allow, which may leave a hole (h⁺) or an electron (e⁻) to the crystal. At a given Fermi level each has its own stable charge, and electrons come and go at that level. A neutral defect is the lowest of its neutral state and its charged ones with their carriers given to the crystal, at the band's edge or self-trapped. Each charge has the lowest sites, shape and spin that were found for it, so a level may join states on unlike sites. Levels are thermodynamic. Stable charges, structures and unlabelled values are HSE06's. A level at or just beyond an edge is of a localised state, and may lie inside the real gap, above all where HSE06's is too narrow. Another functional's values are for the same charges, from its own valence band, and may lie outside its own gap. They're left out where no such state was obtained in it, or its lowest isn't counted. A state isn't counted if a carrier has over 30% of its weight spread on the far half of the atoms, so shallow, hydrogen-like levels are missing, and such a donor or acceptor shows as charged across the gap. Nor is one in which the host breaks down at an extreme charge, by joining its anions with more holes than the parts bring or by further atoms leaving their sites, though most that have a milder charge's shape do count, as do most pairs with v_O at +2. Such states weren't searched in full. A state's energy is its cell's less the perfect cell's, with its electrons exchanged at the valence band's top and no reservoir for its atoms. Its nearest atoms are in Å from its middle. An atom's moment is the spin in its share of the cell, which can be a neighbour's dangling bond's. A small v is a vacancy.", "notes_with_values_in_HSE06_unless_they_name_another_method": [], "band_gap_eV": {"HSE06": 3.14, "r2SCAN": 2.6}, "binding_energies": {"at_fixed_charge": [{"reaction": "P_Si(+1) + O_i(0) → P_Si–O_i(+1)", "binding_eV": {"HSE06": 0.26, "r2SCAN": 0.26, "r2SCAN_in_the_large_cell": 0.27}}, {"reaction": "P_Si(+1) + O_i(-2) → P_Si–O_i(-1)", "binding_eV": {"HSE06": 0.71, "r2SCAN": 0.67, "r2SCAN_in_the_large_cell": 0.66}}], "by_fermi_level_in_HSE06": [{"fermi_level": "the valence band's top", "reaction": "P_Si(+1) + O_i(+1) + e⁻ → P_Si–O_i(+1)", "binding_eV": {"HSE06": -0.11}}, {"fermi_level": "mid-gap", "reaction": "P_Si(+1) + O_i(0) → P_Si–O_i(+1)", "binding_eV": {"HSE06": 0.26}}, {"fermi_level": "the conduction band's bottom", "reaction": "P_Si(+1) + O_i(-2) → P_Si–O_i(-1)", "binding_eV": {"HSE06": 0.71}}], "between_neutral_defects_in_HSE06": {"binding_eV": {"HSE06": 0.47}, "with_their_carriers_in_the_crystal": ["P_Si(+1)"]}}, "stable_charges_in_HSE06": [1, -1], "charge_transition_levels": [{"transition": "(+1/-1)", "above_valence_band_eV": {"HSE06": 2.27, "r2SCAN": 1.81, "r2SCAN_in_the_large_cell": 1.82}, "below_conduction_band_in_HSE06_eV": 0.87}], "levels_of_metastable_charges_between": [{"transition": "(+1/0)", "above_valence_band_eV": {"HSE06": 2.93, "r2SCAN": 2.47}, "below_conduction_band_in_HSE06_eV": 0.21}, {"transition": "(0/-1)", "above_valence_band_eV": {"HSE06": 1.61, "r2SCAN": 1.15}, "below_conduction_band_in_HSE06_eV": 1.53}], "levels_at_or_just_beyond_an_edge_in_HSE06": [{"transition": "(+2/+1)", "above_valence_band_eV": {"HSE06": -0.02, "r2SCAN": -0.32, "r2SCAN_in_the_large_cell": -0.29}, "below_conduction_band_in_HSE06_eV": 3.16}], "parts_alone": {"P_Si": {"stable_charges_in_HSE06": [1], "charge_transition_levels": []}, "O_i": {"stable_charges_in_HSE06": [1, 0, -2], "charge_transition_levels": [{"transition": "(+1/0)", "above_valence_band_eV": {"HSE06": 0.37, "r2SCAN": 0.06, "r2SCAN_in_the_large_cell": 0.1}, "below_conduction_band_in_HSE06_eV": 2.77}, {"transition": "(0/-2)", "above_valence_band_eV": {"HSE06": 2.49, "r2SCAN": 2.01, "r2SCAN_in_the_large_cell": 2.01}, "below_conduction_band_in_HSE06_eV": 0.65}], "levels_of_metastable_charges_between": [{"transition": "(-1/-2)", "above_valence_band_eV": {"HSE06": 1.64, "r2SCAN": 1.19}, "below_conduction_band_in_HSE06_eV": 1.5}]}}, "states": [{"method": "HSE06, with r²SCAN's change to the finer mesh in its energy", "charge": 3, "stable_for_fermi_levels_eV": null, "net_spin_μB": 0, "structure": "One O lies 0.71 Å from a 4-fold site of C, with 1 C at 1.30 Å and 2 Si at 1.85 to 1.90 Å. One P lies on a 4-fold site of Si, with 4 C at 1.78 to 1.80 Å. Those two atoms are 2.59 Å apart. Of the host's other atoms, these have drawn apart: Si–C from 1.89 to 2.64 Å and C–Si from 1.88 to 2.60 Å.", "energy_eV": {"HSE06": -683.345}, "of_which_Kumagai_Oba_correction_eV": 1.69}, {"method": "HSE06, with r²SCAN's change to the finer mesh in its energy", "charge": 2, "stable_for_fermi_levels_eV": null, "net_spin_μB": 1, "structure": "One P lies on a 4-fold site of Si, with 4 C at 1.76 to 1.82 Å. One O lies 0.78 Å from a 4-fold site of C, with 1 C at 1.36 Å and 2 Si at 1.78 Å. Those two atoms are 2.62 Å apart. Of the host's other atoms, these have drawn apart: Si–C from 1.88 to 2.56 Å and C–Si from 1.88 to 2.56 Å. Its largest moments, in μB, are 0.69 on C.", "energy_eV": {"HSE06": -684.295}, "of_which_Kumagai_Oba_correction_eV": 0.801}, {"method": "HSE06, with r²SCAN's change to the finer mesh in its energy", "charge": 1, "stable_for_fermi_levels_eV": [0.0, 2.27], "net_spin_μB": 0, "structure": "One P lies on a 4-fold site of Si, with 4 C at 1.78 to 1.82 Å. One O lies 0.95 Å from a 4-fold site of C, with 1 C at 1.38 Å and 2 Si at 1.60 to 2.01 Å. Those two atoms are 2.60 Å apart. Of the host's other atoms, these have drawn apart: Si–C from 1.89 to 2.79 Å.", "energy_eV": {"HSE06": -684.313}, "of_which_Kumagai_Oba_correction_eV": 0.234, "nearest_atoms": ["P -1.01 0.29 0.77", "O 1.01 -0.29 -0.77", "C 0.50 -0.61 0.48", "Si 0.65 -0.60 -2.30", "C -0.97 0.28 2.56", "C -2.43 -0.58 0.05", "C -0.93 1.96 0.05", "Si 2.17 0.30 0.77", "C 2.22 0.31 -2.69"], "next_state_found": {"method": "HSE06, with r²SCAN's change to the finer mesh in its energy", "higher_by_eV": {"HSE06": 0.12}, "net_spin_μB": 0, "structure": "One O lies 0.94 Å from a 4-fold site of C, with 1 C at 1.38 Å and 2 Si at 1.60 to 2.03 Å. One P lies on a 4-fold site of Si, with 4 C at 1.78 to 1.82 Å. Those two atoms are 2.63 Å apart. Of the host's other atoms, these have drawn apart: Si–C from 1.89 to 2.80 Å."}}, {"method": "HSE06, with r²SCAN's change to the finer mesh in its energy", "charge": 0, "stable_for_fermi_levels_eV": null, "net_spin_μB": 1, "structure": "One P lies 0.55 Å from a 4-fold site of Si, with 1 O at 1.59 Å and 3 C at 1.81 to 1.83 Å. One O lies between the sites, with 1 C at 1.40 Å and 1 P at 1.59 Å. Those two atoms are 1.59 Å apart. Its largest moments, in μB, are 0.30 on P.", "energy_eV": {"HSE06": -681.385}, "of_which_Kumagai_Oba_correction_eV": 0}, {"method": "HSE06, with r²SCAN's change to the finer mesh in its energy", "charge": -1, "stable_for_fermi_levels_eV": [2.27, 3.14], "net_spin_μB": 0, "structure": "One P lies on a 4-fold site of Si, with 1 O at 1.76 Å and 4 C at 1.87 to 1.92 Å. One O lies between the sites, with 1 P at 1.76 Å, 3 Si at 1.78 to 1.80 Å and 6 C at 2.26 to 2.33 Å. Those two atoms are 1.76 Å apart.", "energy_eV": {"HSE06": -679.775}, "of_which_Kumagai_Oba_correction_eV": 0.095, "nearest_atoms": ["P 0.00 -0.83 -0.30", "O 0.00 0.83 0.30", "Si 0.00 0.86 2.09", "Si 1.46 1.70 -0.30", "Si -1.46 1.70 -0.30", "C 1.57 -0.13 -1.03", "C -1.58 -0.13 -1.03", "C 0.00 -1.05 1.56", "C 0.00 -2.63 -0.94", "C -1.63 1.79 1.62", "C 1.63 1.79 1.63", "C 0.00 2.72 -1.05"], "next_state_found": {"method": "HSE06, with r²SCAN's change to the finer mesh in its energy", "higher_by_eV": {"HSE06": 0.05}, "net_spin_μB": 0, "structure": "One O lies between the sites, with 1 P at 1.74 Å, 3 Si at 1.80 to 1.81 Å and 6 C at 2.26 to 2.33 Å. One P lies on a 4-fold site of Si, with 1 O at 1.74 Å and 4 C at 1.88 to 1.93 Å. Those two atoms are 1.74 Å apart."}}], "search": {"charges_tried": [-3, -2, -1, 0, 1, 2, 3], "r2SCAN_relaxations_in_the_small_cell": 503, "r2SCAN_relaxations_in_the_main_cell": 48, "HSE06_relaxations": 16}, "host_crystal": {"lattice": "relaxed in r²SCAN", "primitive_cell_Å": ["3.0775 0.0000 0.0000", "-1.5388 2.6652 0.0000", "0.0000 0.0000 10.0765"], "atoms_Å": ["Si 0.0000 0.0000 10.0762", "Si 0.0000 0.0000 5.0380", "Si 0.0000 1.7768 2.5194", "Si 1.5388 0.8884 7.5577", "C 0.0000 0.0000 1.8885", "C 0.0000 0.0000 6.9268", "C 0.0000 1.7768 4.4143", "C 1.5388 0.8884 9.4526"], "static_permittivity_in_r2SCAN_xx_yy_zz": [9.7, 9.7, 10.4], "supercells": {"small": {"atoms": 96, "nearest_image_Å": 10.7}, "main": {"atoms": 160, "nearest_image_Å": 12.3, "matrix": [[0, 4, 0], [2, -1, -1], [-5, -2, 0]], "k_point": [0.188, 0.145, 0.25]}, "large": {"atoms": 320, "nearest_image_Å": 15.9}}}, "run_times": ["search of many r²SCAN relaxations, four at a time, in the small cell, 12 runs (96 to 97 atoms): 518 to 1,472 s each on 16 vCPUs (AMD EPYC).", "r²SCAN relaxation, in the main cell, 49 runs: 27 to 180 s each on 8 vCPUs (AMD EPYC).", "HSE06 band edges, in the primitive cell (8 atoms): 8 s on 32 vCPUs (AMD EPYC).", "r²SCAN band edges, in the primitive cell, 2 runs (8 atoms): 6 to 10 s each on 32 vCPUs (AMD EPYC).", "HSE06 relaxation, in the main cell, 17 runs: 5 to 9 s each on one H100.", "r²SCAN single point, in the main cell on 2×2×2 k-points, 30 runs: 34 to 90 s each on 16 vCPUs (AMD EPYC, Intel Xeon).", "r²SCAN single point, in the main cell, 12 runs: 18 to 49 s each on 8 vCPUs (AMD EPYC).", "r²SCAN relaxation, in the large cell: 31 s on 32 vCPUs (AMD EPYC).", "r²SCAN relaxation, in the large cell, 3 runs: 5 to 7 s each on one H100."]}